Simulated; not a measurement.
{"material": "amorphous Si₇₀Ta₂₅Al₅ oxide", "family": "silicate, aluminate and oxynitride glasses", "design": {"Al": 5, "Mg": 0, "Sr": 0, "La": 0, "Y": 0, "Sc": 0, "Ta": 25, "Ti": 0, "nitrogen": 0}, "nominal_atomic_percent": {"Si": 22.58, "Ta": 8.06, "Al": 1.61, "O": 67.74}, "method": "A learned potential (a NEP fitted to r²SCAN) cooled 16 melts of about 400 atoms from 3875 K at 7 K/ps in LAMMPS. Anions were kept from pairing in the melts, and any percentage of N in the name is of the anions. The densities and neighbours are the potential's, at 300 K, over the 16 that stayed amorphous. The mean coordination counts the anions around a cation, which lie within 2.4 Å of Al, 2.1 Å of Si and 2.6 Å of Ta. The neighbours are counted in the same way. The rest are means over small cells, which the potential quenched faster. r²SCAN in the DFT code relaxed the atoms without spin, in a cell whose volume the potential had set, and HSE06 was run on the result. A gap lies between a cell's highest filled and lowest empty levels at Γ, so tail and defect states count. The formation energy is from the elements' crystals and O₂ and N₂ molecules, with no correction. The quench is many orders of magnitude faster than any real melt's, and the glass has no hydrogen or pores, so a deposited film may be denser or lighter. This composition may crystallise or unmix when it is really melted.", "check_against_measurements": {"summary": "This method's density was compared with 56 measurements on bulk silicate, aluminate and oxynitride glasses, of which 23 were new after the potential's last refit. It was 4% low on average and 11% low at worst, in the only glass with Ta, and a change between two glasses was off by 3.7% (root mean square). Only one glass had Ti, and every one with nitrogen also had Mg, Sr, Sc, Y or La. The number density is the same quantity over the known mean mass, so it has the same errors. No deposited film was compared, and nor was any gap, formation energy or coordination number.", "properties": {"density": {"bar": "met", "least_change_taken_as_resolved": "8%"}, "number density": {"bar": "met", "least_change_taken_as_resolved": "8%"}}}, "density_g_per_cm3": {"mean": 3.373, "standard_error": 0.014}, "atoms_per_nm3": {"mean": 63.039, "standard_error": 0.239}, "mean_coordination": {"mean": 4.268, "standard_error": 0.004}, "formation_energy_ev_per_atom": {"mean": -2.923, "standard_error": 0.008}, "r2scan_gap_ev": {"mean": 4.176, "standard_error": 0.147}, "hse06_gap_ev": {"mean": 5.341, "standard_error": 0.146}, "each_glass_density_g_per_cm3": [3.329, 3.439, 3.392, 3.397, 3.428, 3.35, 3.438, 3.349, 3.418, 3.37, 3.302, 3.301, 3.39, 3.409, 3.251, 3.398], "neighbours": {"Al": {"O": {"number": 4.039, "distance_angstrom": 1.767}}, "Si": {"O": {"number": 4.001, "distance_angstrom": 1.626}}, "Ta": {"O": {"number": 5.06, "distance_angstrom": 1.947}}}, "small_cells": {"asked": 6, "relaxed": 6, "with_hse06": 6, "whose_relaxation_ended_early": 0, "with_crystalline_order": 0}, "run_times": ["a learned potential's quench at 7 K/ps in LAMMPS, 4 melts to a run, 4 runs (397 to 403 atoms): 2,858 to 3,637 s each on 4 vCPUs (AMD EPYC).", "a learned potential's quench of 6 small cells in LAMMPS (81 atoms): 320 s on 4 vCPUs (AMD EPYC).", "r²SCAN relaxation, 6 runs (80 to 81 atoms): 40 to 104 s each on 16 vCPUs (Intel Xeon).", "r²SCAN single point, 6 runs (80 to 81 atoms): 9 to 24 s each on 16 vCPUs (Intel Xeon).", "HSE06 single point, 6 runs (80 to 81 atoms): 24 to 30 s each on 16 vCPUs (Intel Xeon)."]}